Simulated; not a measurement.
{"material": "AlN with La on 8.33% of the cation sites, as a (0001) film at -1% biaxial strain", "wanted": "its permittivity, stiffness and piezoelectric constants", "series": ["AlN with 4 X on cation sites, in a cell of 48 formula units, as a film at -1% strain: the element X changes", "AlN with 4 La on cation sites, in a cell of 48 formula units, as a film: the strain changes", "Wurtzites with 4 La on cation sites, in a cell of 48 formula units, as a film at -1% strain: the host changes", "AlN with n La on cation sites, in a cell of 48 formula units, as a film at -1% strain: the number n changes"], "method": "Plane-wave PAW DFT in our DFT code, at 0 K, in a neutral periodic cell of 48 formula units, Al44La4N48, with a smooth cutoff centred at 570 eV (510 in HSE06). Structures were searched with the learned potential PET-MAD, and relaxed on the forces of r²SCAN+rVV10. The cations are in one fixed quasi-random arrangement. The film is a bulk cell with no surfaces, whose plane is held at this strain from the same composition's stress-free wurtzite phase (positive is tensile). Its height is free. Values in r²SCAN, PBEsol and LDA are each relaxed again in that functional, on its own lattice. Gaps are between the last filled and the first empty level on four k-points that include Γ, after a search for lower electronic states, and HSE06's are on the r²SCAN+rVV10 structures. Optical permittivities and Born charges are by perturbation theory, on k-points that our DFT code refines. The ions' harmonic response, the stiffness and the Berry phases are by finite differences on the k-point (¼, ¼, ¼).", "definitions": "Permittivities are relative and at fixed strain, stiffnesses are at fixed field, and piezoelectric constants are the proper ones. All are those of one domain, with no part from moving walls, hopping defects or a change of phase. Axis 3 is c, from a cation to the anion that it bonds along c, and the tensors are averaged about it. d33f = e33/C33 and e31f = e31 − e33·C13/C33 are a clamped film's, kt² = e33²/(e33² + ε₀·ε33·C33), and the sound speed is the longitudinal one at open circuit. Stiffnesses are the slopes of the stress in the strained state, and C13 is that of σ3. The effective polar frequency is that at which one vibration with all the Born charges' strength would give the ions' part of the permittivity. The shifts are means along axis 3, for a field or a strain along it, and linearity is tested only there. Coordinations are Hoppe's effective ones.", "known_errors": ["Mean errors of r²SCAN+rVV10 against measurements at room temperature, with marks that were set beforehand: undoped wurtzites' stiffness, 5% on 15 values (mark 10%); undoped wurtzites' piezoelectric constants, 17% on 6 values (mark 20%); undoped wurtzites' static permittivity, 8% on 5 values (mark 15%); AlScN's stiffness, 5% on 14 values (mark 10%) and 8% on 6 changes with doping (mark 50%); AlScN's piezoelectric constants e, 10% on 11 values (mark 20%) and 22% on 2 changes with doping (mark 50%); AlScN's piezoelectric constants d, 13% on 7 values (mark 30%); d33 in wurtzite alloys other than AlScN, 57% on 4 values (mark 30%), which misses; their gain in d33, 37% on 6 changes with doping (mark 50%); AlN alloys' coupling, 36% on 7 values (mark 30%) and 65% on 2 changes with doping (mark 50%), which misses; AlN alloys' sound speed, 6% on 5 values (mark 7%) and 20% on 3 changes with doping (mark 50%); AlN alloys' static permittivity, 19% on 8 values (mark 20%); wurtzites' optical permittivity, 12% on 11 values (mark 10%) and 37% on 5 changes with doping (mark 50%), which misses.", "For AlN and its alloys alone, the sizes were off by these amounts: static permittivity −35 to +15% (9 values); constants e −13 to +24% (14 values); constants d −22 to +28% (9 values); coupling −4 to +94% (7 values); stiffness −16 to +14% (19 values); optical permittivity −6 to −3% (3 values).", "Most alloys' measured values are films' or resonators', and laboratories differ by up to about half, so that error may not all be the method's. Strained films, GaN's piezoelectric constants and hosts other than AlN, GaN and ZnO weren't checked against measurements.", "Against denser k-meshes, in three alloys, the semilocal permittivities, stiffnesses and e33 moved by 0.2% at most, and the shears' e by under 2%.", "In 8 polar cells VASP, along our DFT code's patterns of shifts, differed on average by 12.6% in the ions' part of ε33, 1.2% in e33 and 0.3% in C33.", "In 12 nitride alloys, the standard deviation between two or three quasi-random arrangements was 0 to 8% in e33, 1 to 12% in d33f and 0 to 5% in ε33."], "phases": {"wurtzite": {"static_permittivity_33": {"r²SCAN+rVV10": 11.15, "r²SCAN": 11.18, "PBEsol": 11.91, "LDA": 11.66}, "static_permittivity_11": {"r²SCAN+rVV10": 9.29, "r²SCAN": 9.3, "PBEsol": 9.91, "LDA": 9.73}, "optical_permittivity_33": {"r²SCAN+rVV10": 4.83, "r²SCAN": 4.81, "PBEsol": 5.29, "LDA": 5.2}, "optical_permittivity_11": {"r²SCAN+rVV10": 4.66, "r²SCAN": 4.64, "PBEsol": 5.09, "LDA": 5.01}, "e33_C_per_m2": {"r²SCAN+rVV10": 1.33, "r²SCAN": 1.28, "PBEsol": 1.42, "LDA": 1.49}, "e31_C_per_m2": {"r²SCAN+rVV10": -0.63, "r²SCAN": -0.62, "PBEsol": -0.67, "LDA": -0.69}, "e15_C_per_m2": {"r²SCAN+rVV10": -0.51, "r²SCAN": -0.49, "PBEsol": -0.54, "LDA": -0.57}, "d33f_pm_per_V": {"r²SCAN+rVV10": 3.7, "r²SCAN": 3.58, "PBEsol": 4.29, "LDA": 4.29}, "e31f_C_per_m2": {"r²SCAN+rVV10": -1.05, "r²SCAN": -1.01, "PBEsol": -1.15, "LDA": -1.2}, "thickness_coupling_kt2_percent": {"r²SCAN+rVV10": 4.7, "r²SCAN": 4.4, "PBEsol": 5.5, "LDA": 5.8}, "C33_GPa": {"r²SCAN+rVV10": 358, "r²SCAN": 357, "PBEsol": 331, "LDA": 347}, "C11_GPa": {"r²SCAN+rVV10": 351, "r²SCAN": 351, "PBEsol": 326, "LDA": 340}, "C12_GPa": {"r²SCAN+rVV10": 150, "r²SCAN": 147, "PBEsol": 145, "LDA": 153}, "C13_GPa": {"r²SCAN+rVV10": 111, "r²SCAN": 109, "PBEsol": 111, "LDA": 117}, "C44_GPa": {"r²SCAN+rVV10": 94, "r²SCAN": 95, "PBEsol": 85, "LDA": 88}, "sound_speed_along_c_km_per_s": {"r²SCAN+rVV10": 9.93, "r²SCAN": 9.91, "PBEsol": 9.61, "LDA": 9.74}, "gap_eV": {"r²SCAN+rVV10": 3.42, "r²SCAN": 3.44, "PBEsol": 2.79, "LDA": 2.92, "HSE06": 4.26}, "lattice_constants_A": {"r²SCAN+rVV10": [3.148, 5.107], "r²SCAN": [3.152, 5.114], "PBEsol": [3.155, 5.112], "LDA": [3.13, 5.073]}, "what_explains_them_in_r²SCAN+rVV10": {"c_over_a": 1.622, "mean_u": 0.3799, "least_and_most_buckling_of_a_column_A": [0.38, 0.71], "volume_per_cation_site_A3": 21.91, "density_g_per_cm3": 3.814, "by_element": {"Al": {"coordination": 4.0, "bond_A": 1.895, "bader_charge_e": 2.49, "born_charge_11_33_e": [2.57, 2.71], "shift_against_N_pm_per_MV_per_cm": 0.25, "shift_against_N_pm_per_percent_of_strain": 0.78}, "La": {"coordination": 4.0, "bond_A": 2.301, "bader_charge_e": 1.8, "born_charge_11_33_e": [3.84, 3.88], "shift_against_N_pm_per_MV_per_cm": 0.33, "shift_against_N_pm_per_percent_of_strain": 2.19}, "N": {"coordination": 3.7, "bond_A": 1.899, "bader_charge_e": -2.44, "born_charge_11_33_e": [-2.68, -2.81]}}, "mean_stress_in_the_plane_GPa": -4.2, "effective_polar_frequency_11_33_per_cm": [603, 543], "ions'_part_of_the_permittivity_33": {"linear": 6.32, "between fields of ±1 MV/cm": 6.31}, "with_the_ions_clamped": {"e33_C_per_m2": -0.59, "C33_GPa": 446}, "ions'_part_of_e33_C_per_m2": {"linear": 1.91, "between strains of ±0.5%": 1.91}}}}, "changes": {"from": "AlN with La on 8.33% of the cation sites, as a (0001) film at 0% biaxial strain", "the wurtzite phase's static permittivity along c": {"r²SCAN+rVV10": -0.18, "r²SCAN": -0.17, "PBEsol": -0.2, "LDA": -0.19, "methods_agree_on_the_sign": "yes"}, "the wurtzite phase's e33, in C/m²": {"r²SCAN+rVV10": -0.17, "r²SCAN": -0.17, "PBEsol": -0.19, "LDA": -0.19, "methods_agree_on_the_sign": "yes"}, "the wurtzite phase's d33 with its plane clamped, in pm/V": {"r²SCAN+rVV10": -0.76, "r²SCAN": -0.74, "PBEsol": -0.9, "LDA": -0.86, "methods_agree_on_the_sign": "yes"}, "the wurtzite phase's thickness coupling kt², in %": {"r²SCAN+rVV10": -1.6, "r²SCAN": -1.5, "PBEsol": -1.7, "LDA": -1.8, "methods_agree_on_the_sign": "yes"}, "the wurtzite phase's C33, in GPa": {"r²SCAN+rVV10": 21, "r²SCAN": 21, "PBEsol": 21, "LDA": 22, "methods_agree_on_the_sign": "yes"}}, "r²SCAN+rVV10_structure_of_the_wurtzite_phase": {"cell_A": [[9.443, 0.0, 0.0], [0.0, 10.904, 0.0], [0.0, 0.0, 10.214]], "fractional_positions": {"Al": "0.9974 0.0036 0.0001; 0.1635 0.2514 0.9988; 0.0024 0.1679 0.2490; 0.1558 0.4158 0.2442; 0.9922 0.9982 0.4983; 0.1566 0.2532 0.4965; 0.9991 0.1669 0.7477; 0.1578 0.4187 0.7593; 0.9962 0.5016 0.0001; 0.1623 0.7502 0.0027; 0.0037 0.6688 0.2481; 0.1584 0.9170 0.2422; 0.9908 0.4977 0.5003; 0.1565 0.7556 0.4975; 0.0027 0.6645 0.7500; 0.1583 0.9147 0.7612; 0.3314 0.0009 0.9984; 0.5010 0.2451 0.0118; 0.3282 0.1750 0.2438; 0.5104 0.4061 0.2398; 0.5108 0.2433 0.4858; 0.3288 0.1580 0.7566; 0.3278 0.5049 0.0138; 0.4951 0.7534 0.9927; 0.3265 0.6827 0.2469; 0.5008 0.9226 0.2383; 0.5067 0.7554 0.5122; 0.3234 0.6750 0.7584; 0.5016 0.9162 0.7615; 0.6699 0.0017 0.9979; 0.8334 0.2496 0.9979; 0.6732 0.1617 0.2482; 0.8385 0.4089 0.2510; 0.6781 0.9930 0.4956; 0.8336 0.2471 0.4974; 0.6674 0.1538 0.7427; 0.8406 0.4143 0.7510; 0.6718 0.4978 0.0054; 0.8398 0.7546 0.9925; 0.8425 0.9223 0.2467; 0.6827 0.4953 0.5078; 0.8383 0.7502 0.5126; 0.6728 0.6696 0.7469; 0.8370 0.9174 0.7504", "La": "0.3375 0.0010 0.4981; 0.4987 0.4019 0.7599; 0.3331 0.4999 0.4854; 0.6651 0.6753 0.2571", "N": "0.0009 0.0082 0.1849; 0.1628 0.2528 0.1828; 0.9980 0.1619 0.4391; 0.1298 0.4058 0.4245; 0.0006 0.0019 0.6882; 0.1682 0.2513 0.6898; 0.9995 0.1680 0.9351; 0.1636 0.4178 0.9474; 0.9950 0.5035 0.1860; 0.1620 0.7513 0.1865; 0.9963 0.6623 0.4398; 0.1353 0.9093 0.4245; 0.9997 0.4985 0.6889; 0.1613 0.7555 0.6879; 0.0016 0.6650 0.9357; 0.1609 0.9163 0.9480; 0.3285 0.0062 0.1950; 0.5040 0.2388 0.1930; 0.3292 0.2039 0.4237; 0.5399 0.4036 0.4303; 0.3275 0.9915 0.7272; 0.4950 0.2064 0.6667; 0.3336 0.1714 0.9434; 0.4952 0.4166 0.9838; 0.3319 0.5048 0.2082; 0.4716 0.7678 0.1699; 0.3351 0.7077 0.4317; 0.5361 0.9014 0.4201; 0.3066 0.5148 0.7114; 0.4961 0.7516 0.7003; 0.3282 0.6690 0.9440; 0.5033 0.9212 0.9444; 0.6728 0.9992 0.1834; 0.8372 0.2456 0.1870; 0.6750 0.1564 0.4345; 0.8358 0.4116 0.4385; 0.6689 0.9894 0.6862; 0.8301 0.2477 0.6871; 0.6645 0.1689 0.9340; 0.8340 0.4145 0.9372; 0.6770 0.4772 0.1839; 0.8630 0.7669 0.1741; 0.6694 0.6639 0.4838; 0.8365 0.9098 0.4371; 0.6917 0.5070 0.6906; 0.8413 0.7535 0.6978; 0.6673 0.6668 0.9441; 0.8343 0.9213 0.9352"}}, "run_times": ["one phase's search with PET-MAD, and its r²SCAN+rVV10 relaxations in our DFT code (96 atoms): 164 s on 4 vCPUs (AMD EPYC).", "one phase's search with PET-MAD, and its r²SCAN+rVV10 relaxations in our DFT code (96 atoms): 126 s on 8 vCPUs (AMD EPYC).", "one phase's r²SCAN+rVV10 relaxations in our DFT code as a clamped film, with starts and steps from PET-MAD (96 atoms): 286 s on 8 vCPUs (Intel Xeon).", "r²SCAN+rVV10 relaxations and responses to fields and strains, for 1 phase, in our DFT code (96 atoms): 864 s on 16 vCPUs (Intel Xeon).", "the phases relaxed again in r²SCAN, in our DFT code, with steps from PET-MAD (96 atoms): 80 s on 8 vCPUs (Intel Xeon).", "r²SCAN relaxations and responses to fields and strains, for 1 phase, in our DFT code (96 atoms): 2,733 s on 16 vCPUs (Intel Xeon).", "the phases relaxed again in PBEsol, in our DFT code, with steps from PET-MAD (96 atoms): 73 s on 8 vCPUs (Intel Xeon).", "PBEsol relaxations and responses to fields and strains, for 1 phase, in our DFT code (96 atoms): 384 s on 16 vCPUs (Intel Xeon 6975P-C).", "the phases relaxed again in LDA, in our DFT code, with steps from PET-MAD (96 atoms): 45 s on 8 vCPUs (AMD EPYC).", "LDA relaxations and responses to fields and strains, for 1 phase, in our DFT code (96 atoms): 207 s on 16 vCPUs (AMD EPYC).", "HSE06 single points in our DFT code, with a search for lower electronic states (96 atoms): 244 s on 16 vCPUs (Intel Xeon)."]}